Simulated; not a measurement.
{"formula": "AgPdSbSe3", "space_group": "P2_12_12_1", "property": "relaxed structure and formation energy", "method": {"name": "r²SCAN+rVV10", "program": "dft"}, "notes": ["DFT took every step of the relaxation. No distortion of lower symmetry was looked for, except any that an order of spins or orbitals brings, so the crystal may be unstable against one.", "The values with spin–orbit coupling rest on a further run, with no atom moved. All the others leave it out.", "The hull is built from a list of measured and predicted phases of these elements, in the same method. Most of those were relaxed by a learned potential and then loosely by DFT, which in a few left the potential's cell as it was.", "In our tests the cohesive energies of 22 transition metals missed by 0.4 eV per atom on average, and a compound carries its elements' errors in proportion.", "A label such as Se1 counts that element's sites, in the structure's order.", "Our list of phases has no other structure of this formula, so none was compared.", "r²SCAN+rVV10 puts Cu's and Ag's filled d levels too high, so such a compound's gap is typically 0.6 to 1.1 eV too narrow, and can close."], "caution": "Some of these results are doubtful; see the notes after them.", "structure": {"cell": {"a": 4.88, "b": 8.28, "c": 14.028}, "sites": [["Ag", "4a", 0.0488, 0.1841, 0.4493], ["Pd", "4a", 0.0247, 0.5944, 0.7402], ["Sb", "4a", 0.0597, 0.1801, 0.1324], ["Se", "4a", 0.1987, 0.1015, 0.9197], ["Se", "4a", 0.2422, 0.3336, 0.7076], ["Se", "4a", 0.3023, 0.444, 0.4012]], "relaxed_in": "r²SCAN+rVV10", "before_relaxation": {"source": "a calculated one from the Open Quantum Materials Database", "space_group": "P2_12_12_1", "cell": {"a": 5.194, "b": 8.361, "c": 13.879}, "sites": [["Ag", "4a", 0.0413, 0.0987, 0.4493], ["Pd", "4a", 0.0306, 0.6416, 0.7442], ["Sb", "4a", 0.0445, 0.1372, 0.1393], ["Se", "4a", 0.1886, 0.1562, 0.9161], ["Se", "4a", 0.2263, 0.381, 0.7055], ["Se", "4a", 0.2468, 0.3774, 0.4005]]}}, "values": {"formation_energy_eV_per_atom": -0.27, "energy_above_hull_meV_per_atom": 22, "cohesive_energy_eV_per_atom": 3.36, "band_gap_eV": 0.6, "gap_is_direct": false, "least_direct_gap_eV": 0.65, "density_g_per_cm3": 6.71, "volume_Å3_per_atom": 23.62, "magnetic_order": "none", "formation_energy_with_spin_orbit_eV_per_atom": -0.265, "band_gap_with_spin_orbit_eV": 0.58, "least_direct_gap_with_spin_orbit_eV": 0.61, "dimensions_of_bonding": 3, "is_polar": false, "nearest_neighbours_Å": {"Pd–Se": 2.43, "Ag–Se": 2.57, "Sb–Se": 2.63}, "neighbours": {"Ag": "4 Se at 2.57 to 2.70 Å and 2 Ag at 3.03 Å [AgSe₄, with angles of 89 to 140°]", "Pd": "4 Se at 2.43 to 2.49 Å and 1 Sb at 3.14 Å [PdSe₄ square, angles 85 to 92°]", "Sb": "4 Se (3 at 2.63 to 2.73 and 1 at 3.13 Å) and 1 Pd at 3.14 Å [SbSe₄, all to one side, with angles of 75 to 154°; 2 more Se at 3.68 to 3.71 Å]", "Se1": "1 Pd at 2.49 Å, 2 Sb at 2.63 and 3.13 Å and 1 Ag at 2.70 Å", "Se2": "2 Pd at 2.45 and 2.48 Å, 1 Ag at 2.67 Å and 1 Sb at 2.73 Å", "Se3": "1 Pd at 2.43 Å, 2 Ag at 2.57 and 2.64 Å and 1 Sb at 2.68 Å"}, "lowest_mixture_of_other_formulas": [{"formula": "AgSbSe2", "space_group": "C2/c", "share_of_atoms": 0.4, "formation_energy_eV_per_atom": -0.231, "structure_is_by_analogy": true}, {"formula": "PdSe2", "space_group": "P-3m1", "share_of_atoms": 0.3, "formation_energy_eV_per_atom": -0.323, "structure_is_by_analogy": true}, {"formula": "PdSbSe", "space_group": "P2_13", "share_of_atoms": 0.2, "formation_energy_eV_per_atom": -0.452, "structure_is_from": "the Materials Project"}, {"formula": "Ag2Se", "space_group": "P2_12_12_1", "share_of_atoms": 0.1, "formation_energy_eV_per_atom": -0.125, "structure_is_from": "the Materials Project"}], "energy_above_that_mixture_meV_per_atom": 22}, "notes_on_the_results": {"notes": ["With a gap as narrow as this crystal's, r²SCAN+rVV10 can put the wrong valley lowest, as it does in Ge.", "The crystal's relaxation moved far from the starting structure.", "Through its 4 Se, Ag shares corners with 2 Ag (Ag–Se–Ag 71°), 5 Pd and 5 Sb. Through its 4 Se, Pd shares edges with 2 Sb, and corners with 5 Ag, 2 Pd (Pd–Se–Pd 115°) and 1 Sb. Through its 4 Se, Sb shares edges with 2 Pd, and corners with 5 Ag, 1 Pd and 2 Sb (Sb–Se–Sb 106°).", "Started from a learned potential's guess instead, DFT ends with 24 of the 24 atoms over 0.15 Å from the places that are given, by up to 1.69 Å for Sb, in a cell that is strained by up to 4%. That is 70 meV lower for all 24 atoms together, though on another k-mesh.", "The formation energy is relative to fcc Ag, fcc Pd (ferromagnetic in r²SCAN+rVV10, unlike the real metal; the moments lower that metal by about 10 meV per Pd atom), rhombohedral Sb and trigonal Se.", "The PdSe₂ in the mixture lies 9 meV per atom below a measured form, which is in space group Pbca (COD 1539273).", "No moments survive from a start with parallel spins.", "The band gap is indirect, from a point near k = (0.38, 0.2, 0) to a point near k = (0.33, 0, 0). At their nearest, the two edges' k-points lie 0.16 Å⁻¹ apart. The least direct gap lies at a point near k = (0.36, 0, 0). Here k is in the reciprocal axes of the conventional cell."], "on_the_method": {"known_error": "On compounds with a large volume per atom in our tests, it missed measured formation enthalpies by 0.06 eV per atom and volumes by 1.7% on average. Its competing phases and elements may have used any of our builds. Put on one zero, their energies agreed within 0.13 meV per atom in nine of ten, but about one magnetic run in fifty ended in another state."}}, "run_times": {"relaxation_and_ground_state": ["The learned potential PET-MAD, first guess at the structure, which DFT may not use (24 atoms): 18 s on 4 vCPUs (AMD EPYC).", "r²SCAN+rVV10 single point, 9 runs (24 atoms): from 15 s (60 k-points, light settings) to 45 s (160 k-points) on 16 vCPUs (AMD EPYC), summing to 4.2 min.", "r²SCAN+rVV10 single point (24 atoms, 24 k-points): 39 s on 4 vCPUs (AMD EPYC).", "r²SCAN+rVV10 relaxation, 5 runs (24 atoms): from 19 s (24 k-points, 2 steps) to 2.2 min (72 k-points, 13 steps) on 16 vCPUs (AMD EPYC), summing to 5.5 min.", "r²SCAN+rVV10 single point with band energies, 3 runs (24 atoms, 48 k-points): from 19 s (bands at 7 k-points) to 68 s (bands at 79 k-points) on 16 vCPUs (AMD EPYC), summing to 2.4 min.", "r²SCAN+rVV10+SOC single point with band energies (24 atoms, 24 k-points, bands at 16 k-points): 92 s on 16 vCPUs (AMD EPYC).", "Together these used 3.7 vCPU-hours."]}}